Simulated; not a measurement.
{"formula": "Pd6CuZn5", "space_group": "Cmmm", "property": "orbital make-up of the electronic states", "method": {"name": "r²SCAN, with Löwdin's projections of the states", "program": "our DFT code", "known_error": "In our tests on 61 crystals, our DFT code and VASP agreed within 0.05 eV on a centre and 1 point on a share nine times in ten, but another choice of orbitals often changes a share by 10 to 60% of itself, and typically moves a centre by 0.1 eV, or by 0.3 for an early metal's d and 0.7 for a metal's p."}, "notes": ["Our DFT code projects the states on free atoms' orbitals, made orthogonal by Löwdin's method, and our own script averages over energy, so counts and shares are approximate.", "A shell's centre is the mean energy of the middle 80% of its filled states, over all its element's atoms, and its marks are the means around their 10% and 90% points. Its count includes its share of the bonds, so a formally empty shell has one too.", "In our tests against measurement (in arXiv:1505.05245 and arXiv:2007.11150), r²SCAN put the d states of Zn and Cd 1.6 to 3.2 eV too high.", "Energies are from the Fermi level, and states are counted down to −12 eV, or −17 for Zn 3d. A shell may have gaps between its marks, so its centre is a mean and needn't be a level. Weight in a distant band can pull a mark far out, and the centre too.", "Densities of states are of both spins, and are converged to about 5%, except beside narrow peaks and in dips. Those at the Fermi level are averaged over about 0.1 eV, so beside a steep edge they take in its tail."], "caution": "Some of these results are doubtful; see the notes after them.", "values": {"filled_shells": {"Pd 4d": {"electrons_per_atom": 9.6, "centre_eV": -3.23, "lower_mark_eV": -5.4, "upper_mark_eV": -1.7}, "Cu 3d": {"electrons_per_atom": 9.8, "centre_eV": -2.4, "lower_mark_eV": -4.0, "upper_mark_eV": -1.4}, "Zn 3d": {"electrons_per_atom": 10.0, "centre_eV": -7.42, "lower_mark_eV": -7.8, "upper_mark_eV": -6.6}}, "states_at_the_fermi_level_per_eV_per_atom": 0.22, "mean_states_per_eV_per_atom_in_ranges_from_the_fermi_level": {"−1.5 to 0 eV": 0.41, "−0.3 to 0 eV": 0.23, "0 to 0.3 eV": 0.2, "0 to 1.5 eV": 0.29}, "shares_at_the_fermi_level_percent": {"Pd 4d": 26, "Cu 3d": 5, "Zn 3d": 1, "the rest": 68}, "states_at_the_fermi_level_per_eV_per_atom_of_its_element": {"Pd 4d": 0.11, "Cu 3d": 0.12, "Zn 3d": 0.007}}, "structure": {"cell": {"a": 4.091, "b": 12.274, "c": 6.593}, "sites": [["Pd", "4k", 0, 0, 0.2541], ["Pd", "8n", 0, 0.3328, 0.2485], ["Cu", "2b", 0.5, 0, 0], ["Zn", "2c", 0.5, 0, 0.5], ["Zn", "4i", 0, 0.1621, 0], ["Zn", "4j", 0, 0.1674, 0.5]], "relaxed_in": "r²SCAN", "starting_structure": "a calculated one from the Alexandria database"}, "ground_state": {"method": "r²SCAN", "program": "our DFT code", "energy_above_hull_meV_per_atom": 0, "magnetic_order": "none"}, "notes_on_the_results": {"notes": ["Within 1.5 eV of the Fermi level the density of states, per eV and atom and averaged over about 0.1 eV, is highest (1.03) at −1.45 eV. Within 1.5 eV of the Fermi level it is lowest (0.20) at +0.15 eV.", "The rest of the states lies in shells that aren't named, such as most elements' outer s, or in no orbital, as between the atoms. At the Fermi level it is so large that the named shells are a poor description. Most metals' empty p shells aren't projected on, so their neighbours' counts and shares take in part of that weight."]}, "run_times": {"this_property": ["Our DFT code, r²SCAN single point with density of states (12 atoms, 486 k-points, 2,890-point k-mesh for the density of states): 62 s on 16 vCPUs (AMD EPYC)."]}}